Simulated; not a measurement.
{"formula": "MnCoRhGa", "space_group": "F-43m", "property": "magnetic ground state among collinear orders", "method": {"name": "r²SCAN", "program": "dft", "known_error": "On metals of V to Ni other than oxides and halides in our tests, it told rightly whether a magnet has a net moment or is an antiferromagnet in 82 of 96, made strong magnets' net moments 14% too large on average, and gave moments to 13 of 22 that have no magnetic order."}, "notes": ["The moments are spins alone, and a site's is that within a sphere whose radius is about 0.4 of its atom's shortest bond.", "r²SCAN puts the magnetic metals Cr, Fe and Co too low in energy beside many of their compounds, so one that has been made can seem unstable, most of all where that element is among its competing phases.", "r²SCAN can give a metal moments that are too large, or that the real one lacks, and can choose the wrong order."], "caution": "Some of these results are doubtful; see the notes after them.", "structure": {"cell": {"a": 5.902}, "sites": [["Mn", "4a", 0, 0, 0], ["Co", "4c", 0.25, 0.25, 0.25], ["Rh", "4d", 0.75, 0.75, 0.75], ["Ga", "4b", 0.5, 0.5, 0.5]], "relaxed_in": "r²SCAN", "starting_structure": "a calculated one from the Materials Cloud three-dimensional crystals database, as copied in the data set Massive Atomic Diversity"}, "values": {"magnetic_order": "antiferromagnetic", "kind_of_order_is_decided_in_this_method": true, "net_moment_μB_per_formula_unit": 0.0, "site_moments_μB": {"Mn": [3.59, -3.59, 3.51, -3.51], "Co": [1.4, -1.4, 1.25, -1.25], "Rh": [0.23, -0.23, 0.15, -0.15], "Ga": [0.07, -0.07, 0.02, -0.02]}, "list_of_orders": [{"order": "the ground state's order (spins opposed in 1/8 of the Co–Mn pairs at 2.55 Å and 3/8 at 4.88 Å)", "energy_meV_per_magnetic_atom": -10.1}, {"order": "parallel spins", "energy_meV_per_magnetic_atom": 0}, {"order": "spins opposed in 1/4 of the Co–Mn pairs at 2.55 Å and 3/4 at 4.88 Å", "energy_meV_per_magnetic_atom": 7.3}, {"order": "spins opposed in 1/4 of the Co–Mn pairs at 2.55 Å and 7/12 at 4.88 Å", "energy_meV_per_magnetic_atom": 33}]}, "measured": ["Measured on CoRhMnGa (alloy, Fm-3m): saturation moment per atom 0.8475 μB (5 K, SQUID magnetometry)."], "ground_state": {"method": "r²SCAN", "program": "dft", "energy_above_hull_meV_per_atom": 33}, "notes_on_the_results": {"notes": ["By their coarse meshes of k-points, the list's energies can be several meV off.", "Spins are opposed in 1/8 of the Co–Mn pairs at 2.56 Å.", "This is the lowest state found from nine collinear starts. The list's distances and energies, per Mn or Co atom, are from rougher runs with fewer k-points, on the structure relaxed from parallel spins. With the two compared states relaxed and with the full k-points, this state lies 21 meV per Mn or Co atom below parallel spins. The list leaves out further states, from +58 up.", "In its magnetic order, a distortion strains the crystal by up to 0.4% and shifts atoms by up to 0.04 Å, which is averaged out in the structure that is given."]}}